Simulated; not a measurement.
{"formula": "LiAg2PS4", "space_group": "I-42m", "property": "point defect", "of": {"defect": "Cl on S's site"}, "method": {"name": "r²SCAN supercell at one k-point, searched from several starting structures in PBEsol, corrected for its size, and set against HSE06's band edges", "program": "VASP 6.6.1, with our DFT code for the band edges and the permittivity, and pydefect 0.10.1 for the correction"}, "notes": ["Charges from +1 to −1 were calculated, in a supercell of 48 atoms whose images lie 10.4 Å apart. There, at one mean-value k-point, away from Γ, VASP relaxed ten defect structures with PBEsol, and then, with r²SCAN, the best at each charge that the defect held. A relaxation stops, often at its first step in the second functional, once it is predicted to gain under 4 meV more in the first or 8 meV in the second, and that gain is counted. One that runs out of steps may have up to 50 meV left. The size correction (after Kumagai and Oba) uses a static permittivity of 8.2 to 8.6 by axis.", "Cl₂ is taken as no richer than at 1000 K and 1 bar, and all else is at 0 K.", "The remaining notes are on the crystal's structure and ground state.", "r²SCAN puts Cu's and Ag's filled d levels too high, so such a compound's gap is typically 0.6 to 1.1 eV too narrow, and can close."], "caution": "Some of these results are doubtful; see the notes after them.", "values": {"host_band_gap_eV": 2.76, "stable_charges": [1, 0, -1], "transition_levels": [{"charges": "+1/0", "above_valence_band_eV": 1.05, "below_conduction_band_eV": 1.72}, {"charges": "0/-1", "above_valence_band_eV": 1.24, "below_conduction_band_eV": 1.52}], "formation_energy_with_fermi_level_at_valence_band_top_eV": {"+1": 0.58, "0": 1.62, "-1": 2.87}, "formation_energy_with_fermi_level_in_mid_gap_eV": 1.49, "growth_for_these_energies": {"favours_the_defect": "most", "chemical_potentials_from_elements_at_0_K_eV": {"Cl": -1.56, "S": 0.0}, "in_equilibrium_with": ["the phases into which the crystal would decompose, in its place", "solid Ag₃PS₄ from the Materials Project", "solid Li₂AgPS₄ (structure by analogy)", "solid LiCl from the Materials Project", "solid Li₄P₂S₆"]}, "unpaired_electrons": {"+1": 0, "0": 1, "-1": 0}, "capture_of_a_carrier": {"charge_before": 0, "captures": "electron", "zero_phonon_line_eV": 1.52, "relaxation_energy_eV": 0.85, "mean_phonon_energy_meV": 34, "huang_rhys_factor": 24.6, "classical_barrier_to_nonradiative_capture_eV": 0.13, "emission_peak_if_radiative_eV": 0.68, "emission_width_at_300_K_eV": 0.53}}, "structure": {"cell": {"a": 5.605, "c": 10.832}, "sites": [["Li", "2a", 0, 0, 0], ["Ag", "4d", 0, 0.5, 0.25], ["P", "2b", 0, 0, 0.5], ["S", "8i", 0.2147, 0.2147, 0.393]], "relaxed_in": "r²SCAN", "starting_structure": "a calculated one from the Open Quantum Materials Database"}, "ground_state": {"method": "r²SCAN", "program": "our DFT code", "energy_above_hull_meV_per_atom": 22, "magnetic_order": "none"}, "notes_on_the_results": {"notes": ["Aligned by the mean electrostatic potential, HSE06's valence-band top lies 0.50 eV below r²SCAN's, and its conduction-band bottom 0.26 eV above r²SCAN's, whose gap is 2.01 eV with the supercell's settings. Unless it is said below, a deep level stays put while those edges move, so its depth changes by that edge's shift.", "At a charge of +1, it has 1 P at 2.16 Å and 1 Li at 2.72 Å, where S had 1 P at 2.06 Å, 2 Ag at 2.53 Å and 1 Li at 2.54 Å (of which 2 Ag are now 3.13 Å away). At a charge of 0, with one unpaired electron and 34% of the atoms' spin on one P, it has 1 Li at 2.27 Å and 2 Ag at 2.64 Å, where S had 1 P at 2.06 Å, 2 Ag at 2.53 Å and 1 Li at 2.54 Å (of which 1 P is now 3.02 Å away), and lies 0.7 Å off the site. At a charge of −1, it has 1 Li at 2.21 Å and 2 Ag at 2.61 Å, where S had 1 P at 2.06 Å, 2 Ag at 2.53 Å and 1 Li at 2.54 Å (of which 1 P is now 3.26 Å away), and lies 1.2 Å off the site.", "These energies put the crystal 22 meV per atom above its competing phases of other formulas, which is within the functional's error, so it is taken as level with them, which narrows the chemical potentials' range or fixes them.", "At a charge of 0 the defect can capture an electron from the conduction-band bottom, which frees 1.52 eV. The atoms then move, by 5.7 amu^½ Å in mass-weighted distance, and give 0.85 eV to phonons, so the emission peaks at 0.68 eV. Of that relaxation, 0.12 eV is the correction for the cell's size, mostly for the ions' polarisation beyond it. The motion and its forces are only those within the cell. By the forces that set off that motion, the phonons' mean energy is 34 meV, and so the Huang–Rhys factor is 25. That makes the band 0.40 eV wide at half its height in the cold, and 0.53 eV at 300 K. The two states' parabolas cross 0.13 eV up, which is the classical barrier to capture without light. Any error in HSE06's gap passes into these energies. Stiff modes rule the phonons' mean energy, so the Huang–Rhys factor is a lower bound. In our tests in GaN, this method's emission peaks were 0.15 to 0.9 eV too low.", "The charge 0 is stable by only 0.10 eV, which is within this method's error, so it may not be stable at all. Only the nearest neighbours are listed, so longer bonds may be left out. HSE06 often makes so wide a gap too narrow, by a few tenths of an eV or, in the widest, by over 2 eV, so levels may lie further from one edge or both than is given, and one just inside the true gap may be missed. The edges' error also passes into the formation energies of charged states, and of those with a shallow or localised carrier."], "on_the_method": {"known_error": "Twenty donors' levels were 0.15 eV from measured ones on average, but the seven deeper than 0.1 eV were 0.4 off and the worst 1.4; formation energies were 0.5 eV off for Schottky and Frenkel pairs, nearly all in halides, and a like calculation of neutral oxygen vacancies was 0.8 eV off."}}, "run_times": {"this_property": ["Our DFT code, r²SCAN single point (8 atoms, 75 k-points): 4 s on 4 vCPUs (AMD EPYC).", "Our DFT code, HSE06 single point with band energies (8 atoms, 75 k-points, bands at 3 k-points): 31 s on 16 vCPUs (AMD EPYC).", "Our DFT code, r²SCAN single point with band energies (8 atoms, 5×5×5 k-mesh, bands at 4 k-points): 5 s on 4 vCPUs (AMD EPYC).", "Our DFT code, r²SCAN DFPT Γ-point phonons, permittivity and Born charges with their ground state (8 atoms, 5×5×5 k-mesh, further k-points of its own for the field's response): 17 s on 16 vCPUs (AMD EPYC).", "pydefect, finite-size charge corrections, 14 runs: 2 to 3 s each on 4 vCPUs (AMD EPYC), summing to 37 s.", "Its runs, timed or not, include those on the perfect crystal, and any on an element, but not those behind its hull of competing phases."]}}